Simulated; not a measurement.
{"step": "Rh(MeCp)* → Rh* + (MeCp)*", "abbreviations": {"MeCp": "methylcyclopentadienyl, C6H7"}, "face": "Rh(100)", "about": "Part of a network of reactions for the thermal atomic layer deposition of Rh on itself. The slab was cut from the crystal at rev-vdW-DF2's lattice (a = 3.811 Å), and is 7.6 Å thick, with its lowest 60% of atoms held. In rev-vdW-DF2 its surface energy is 14% above that of the lowest face that was tried, (111). In rev-vdW-DF2's tests of this slab with Cl, CO and an adatom, a finer k-mesh than the energies' moved an energy of adsorption by up to 0.01 eV (0.6%), a wider cell (where the site was the same) by 0.007 eV (0.4%), and more held layers by 0.02 eV (1.1%), where the percentages are of those energies' mean size.", "method": "Plane-wave PAW DFT in our DFT code. rev-vdW-DF2 made the structures and vibrations, from starts that learned potentials proposed, and r²SCAN+rVV10, optB88-vdW and RPBE are single points on those structures. optB88-vdW is close kin to rev-vdW-DF2, so their agreement shows little, and RPBE has no dispersion, so it binds large fragments too weakly. A star marks what is adsorbed. Each fragment is alone in its cell on a clean face, where a film that grows is crowded and rough. Energies are electronic, with no zero-point energy unless they say so. The slab is Rh80, with its lowest 48 atoms held, in a cell of 1.16 nm² by 25 Å, with a dipole correction. Its k-mesh is 2×2 shifted for structures and 3×3 for energies, which are extrapolated from a Gaussian smearing of 0.2 eV. Each energy had a search for lower electronic states. rev-vdW-DF2's also tested for a magnet, and the other methods have spin only where it found one. Wavenumbers are with the slab held still, so by the reduced mass the stretch of a bond to one of its atoms is too low, by up to about half where that atom is much the lighter. Reactants and products are each at their lowest found, and apart, from runs that aren't among those timed here. Atoms count as bonded within 1.22 times the sum of their covalent radii plus 0.1 Å, and hollows of different stacking aren't told apart.", "search": "The learned potential PET-MAD began 32 scans, and refined the lowest, which it also tried at 24 other places. Another learned potential climbed from 32 copies of the lowest tops. A second search began from a low pose of Rh(MeCp)* that DFT had relaxed. DFT tried 4 of the lowest paths, and a lower one may exist. Moves between sites and conformers are taken to be faster than the step. One calculator jumped between all these structures, which is the likely cause of any warning on its trajectory's energy.", "known_errors": ["Against 15 barriers of small molecules on Ru, Rh, Ir and NiAl, derived from measurements (three are those of functionals that match molecular beams, one of them RPBE), the mean absolute error was 0.41 eV (46% of the mean size) in rev-vdW-DF2, 0.50 (55%) in r²SCAN+rVV10, 0.35 (39%) in optB88-vdW and 0.16 (18%) in RPBE. On average rev-vdW-DF2 put the 7 from the gas 0.56 eV (77%) too low, the 5 splittings on the surface 0.29 eV (31%) too low and the 3 recombinations 0.28 eV (22%) too high. In rev-vdW-DF2, 29 differences between them of over 0.2 eV (0.87 on average) were 58% off, and 86% had the right sign. So rev-vdW-DF2 missed our pass mark (0.2 eV and 25%, with differences under 50% off and 85% right in sign). RPBE met it. Trends between faces are barely tested. No measured case had a halogen, a precursor or a large ligand, or was on Mo or a silicide.", "In all 26 whole reactions that were checked against tabulated enthalpies (of metal halides, carbonyls and RuO₄), all four methods put the way from the gaseous precursor to the film too far uphill, by a mean 1.6 to 1.9 eV a molecule (47% to 57% of the mean size). Their spread doesn't show this error, and how it's shared among the steps is unknown.", "A random 162 steps were searched again on PET-MAD alone, about three times as hard and from another seed. In rev-vdW-DF2 its top was over 0.1 eV lower (about 14% of a typical barrier) in 24, and that much higher in 11. Only 10 of the lower ones were converged saddles that lead to the products, and those were at most 0.5 eV lower.", "As a test of the program alone, VASP made r²SCAN+rVV10 single points on the same structures for 1099 steps of smaller fragments without spin. Its barriers differed from our DFT code's by a mean 0.004 eV (0.6% of their mean size), and by at most 0.03."], "outcome": "The top is a saddle that was converged on DFT's forces, with a negative curvature along its mode. DFT relaxations from its two sides gave the structures before and after it. Those could stop at 0.05 eV/Å, so either may be a shelf and no true minimum.", "top_above_the_reactants_eV": {"rev-vdW-DF2": 0.19, "r²SCAN+rVV10": 0.2, "optB88-vdW": 0.15, "RPBE": 0.16, "range": "0.05 eV, 29% of their mean size (0.05 eV without RPBE)"}, "reaction_energy_eV": {"rev-vdW-DF2": -0.16, "r²SCAN+rVV10": -0.11, "optB88-vdW": -0.19, "RPBE": -0.29, "range": "0.18 eV, 96% of their mean size (0.08 eV without RPBE)", "signs": "agree"}, "rates": {"about": "By transition-state theory, at kT/h over the highest in free energy of the top and the two sides, with no tunnelling, diffusion or count of equivalent paths. Where two fragments meet, a constant is per site, and is to be multiplied by both coverages. The adsorbate's atoms vibrate harmonically on a rigid slab, with imaginary modes and those under 50 cm⁻¹ raised to that, which understates the entropy of what is loosely bound.", "°C": [200, 300, 400], "forward": {"rev-vdW-DF2_zero_point_change_to_the_top_eV": -0.01, "rev-vdW-DF2_prefactor_over_the_top_at_300_°C_per_s": "5.0e+12", "log10_rate_constant_per_s": {"rev-vdW-DF2": [10.8, 11.1, 11.4], "r²SCAN+rVV10": [10.6, 11.0, 11.3], "optB88-vdW": [11.1, 11.4, 11.6], "RPBE": [11.1, 11.4, 11.6], "range": [0.5, 0.4, 0.3], "range_without_RPBE": [0.5, 0.4, 0.3]}}, "backward": {"rev-vdW-DF2_zero_point_change_to_the_top_eV": -0.03, "rev-vdW-DF2_prefactor_over_the_top_at_300_°C_per_s": "1.5e+12", "log10_rate_constant_per_s": {"rev-vdW-DF2": [8.8, 9.4, 9.8], "r²SCAN+rVV10": [9.1, 9.7, 10.0], "optB88-vdW": [8.7, 9.3, 9.8], "RPBE": [7.7, 8.5, 9.0], "range": [1.4, 1.2, 1.0], "range_without_RPBE": [0.4, 0.4, 0.2]}}}, "in_rev-vdW-DF2": {"apart": {"Rh(MeCp)*": "Rh to 4 Rh; C to 1 Rh (×5)", "Rh*": "Rh to 4 Rh", "(MeCp)*": "C to 1 Rh (×4); C to 2 Rh"}, "along_the_path": {"before": {"eV_against_the_top_on_the_structures_mesh": -0.19, "parting_Rh1–C2_Å": 2.47, "bonded": "Rh to 4 Rh; C to 1 Rh (×5)"}, "top": {"eV_against_the_top_on_the_structures_mesh": 0.0, "parting_Rh1–C2_Å": 3.1, "bonded": "Rh to 4 Rh; C to 1 Rh (×5)"}, "after": {"eV_against_the_top_on_the_structures_mesh": -0.21, "parting_Rh1–C2_Å": 4.29, "bonded": "Rh to 4 Rh; C to 1 Rh (×5)"}}, "at_the_top": {"bonds_to_the_slab_Å": {"Rh1–Rh(s)": [2.45, 2.54, 2.54, 2.58], "C6–Rh(s)": [2.39], "C7–Rh(s)": [2.17], "C9–Rh(s)": [2.1], "C11–Rh(s)": [2.14], "C13–Rh(s)": [2.2]}, "own_bonds_Å": {"C2–C6": 1.5, "C6–C7": 1.46, "C7–C9": 1.48, "C9–C11": 1.48, "C6–C13": 1.45, "C11–C13": 1.47}, "bader_charge_e": -0.2, "bader_charges_e": {"Rh1": -0.02, "C2": 0.03, "C6": -0.07, "C7": -0.1, "C9": -0.09, "C11": -0.1, "C13": -0.1}, "work_function_eV": {"clean": 5.37, "with_it": 4.36}, "d_band_centre_of_the_bonded_atoms_when_clean_eV": -1.69, "largest_move_of_a_slab_atom_Å": 0.25, "wavenumbers_cm-1": "41i 98 106 113 133 143 176 187 282 308 375 403 555 592 614 737 754 763 813 861 873 909 921 967 979 1010 1131 1182 1250 1271 1278 1349 1361 1374 1407 2784 2922 2976 3012 3016 3033 3049", "structure_Å": "Rh1 0.00 0.00 1.69; C2 -2.77 -0.32 3.04; H3 -3.03 -0.54 4.10; H4 -1.77 0.15 3.05; H5 -3.48 0.43 2.66; C6 -2.81 -1.60 2.25; C7 -4.05 -2.34 2.07; H8 -4.98 -2.00 2.54; C9 -3.72 -3.78 2.01; H10 -4.34 -4.51 2.54; C11 -2.24 -3.90 2.04; H12 -1.77 -4.74 2.55; C13 -1.71 -2.54 2.19; H14 -0.75 -2.36 2.69; Rh(s) -1.48 1.24 0.03; Rh(s) -1.51 -1.51 0.25; Rh(s) 1.27 1.27 0.02; Rh(s) 1.23 -1.49 0.05; Rh(s) -4.22 -1.50 0.08; Rh(s) -4.18 -4.19 0.00; Rh(s) -1.50 -4.20 0.05"}}, "notes_on_the_results": {"doubts": ["Rh(MeCp)* has a ligand that touches its Rh only by another atom than the usual C, which is 3.08 Å away.", "Rh(MeCp)* has a ring that lies on the slab, and holds its Rh by only one carbon, so it's well on the way to splitting."]}, "run_times": ["a search for a fragment's poses with the learned potential PET-MAD (94 atoms): 738 s on 16 vCPUs (AMD EPYC).", "a search for a step's saddles with the learned potential PET-MAD, 2 runs (94 atoms): 1,053 to 2,138 s each on 16 vCPUs (Intel Xeon).", "rev-vdW-DF2 search for a saddle and its ends in our DFT code, with the learned potential PET-MAD choosing the steps, 3 runs (94 atoms): 1,030 to 2,024 s each on 16 vCPUs (AMD EPYC, Intel Xeon).", "rev-vdW-DF2 relaxation of a slab in our DFT code (80 atoms): 67 s on 16 vCPUs (Intel Xeon).", "rev-vdW-DF2 single point on a slab in our DFT code, with a search for lower electronic states, 3 runs (80 to 94 atoms): 36 to 509 s each on 16 vCPUs (AMD EPYC).", "r²SCAN+rVV10 single point on a slab in our DFT code, with a search for lower electronic states, 2 runs (80 to 94 atoms): 157 to 397 s each on 16 vCPUs (AMD EPYC, Intel Xeon).", "optB88-vdW single point on a slab in our DFT code, with a search for lower electronic states, 2 runs (80 to 94 atoms): 66 to 129 s each on 16 vCPUs (Intel Xeon).", "RPBE single point on a slab in our DFT code, with a search for lower electronic states, 2 runs (80 to 94 atoms): 48 to 153 s each on 16 vCPUs (AMD EPYC, Intel Xeon).", "searches for saddles and their ends with a learned potential, and not DFT (94 atoms): 17 s on one shared H100.", "rev-vdW-DF2 force constants of an adsorbate by finite differences in our DFT code, 3 runs (94 atoms): 633 to 3,492 s each on 16 vCPUs (AMD EPYC, Intel Xeon)."]}